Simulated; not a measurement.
{"formula": "BaYCuSe3", "space_group": "Cmcm", "property": "Bader charges", "method": {"name": "r²SCAN+rVV10, with Bader's analysis of the density", "program": "our DFT code", "known_error": "In our tests on over 100 crystals, our DFT code's and VASP's mean charges of an element differed by 0.01 e in the median, and by about 0.3 e at most, in perchlorates, where our DFT code's match a calculation with all the electrons."}, "notes": ["A Bader charge is not an oxidation state: in a salt it's usually smaller, and in an alloy it also counts how the atoms share the space.", "Our own script averages the atoms' charges, and gives any maximum of the density on a bond between two like atoms of a non-metal or metalloid to those atoms.", "The remaining notes are on the crystal's structure and ground state.", "r²SCAN+rVV10 puts Cu's and Ag's filled d levels too high, so such a compound's gap is typically 0.6 to 1.1 eV too narrow, and can close."], "structure": {"cell": {"a": 4.147, "b": 13.908, "c": 10.593}, "sites": [["Ba", "4c", 0, 0.2538, 0.25], ["Y", "4a", 0, 0, 0], ["Cu", "4c", 0, 0.533, 0.25], ["Se", "4c", 0, 0.9321, 0.25], ["Se", "8f", 0, 0.3649, 0.5617]], "relaxed_in": "r²SCAN+rVV10", "starting_structure": "a calculated one from the Materials Project"}, "values": {"mean_charges_e": {"Ba": 1.45, "Y": 1.94, "Cu": 0.29, "Se": -1.23}, "mean_basin_volumes_Å3": {"Ba": 26.5, "Y": 14.8, "Cu": 14.6, "Se": 32.3}}, "ground_state": {"method": "r²SCAN+rVV10", "program": "our DFT code", "energy_above_hull_meV_per_atom": 0, "magnetic_order": "none"}, "run_times": {"this_property": ["Our DFT code, r²SCAN+rVV10 single point with Bader charges (12 atoms, 144 k-points): 26 s on 4 vCPUs (AMD EPYC)."]}}